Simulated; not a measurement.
{"formula": "Sr4MgFe2O6S2", "space_group": "P-4m2", "property": "band gap and magnetic moments under pressure", "method": {"name": "r²SCAN, from cells of slightly less and more volume with the shape and atoms relaxed, at 0 K", "program": "dft", "known_error": "In our tests of r²SCAN on nine mostly stiff crystals without moments, the gap's dE/d ln V was on average 1.0 eV from the measured one and its dE/dP 7 meV per GPa, though a soft crystal's error per GPa can be many times that, and those tests say nothing of a magnet's slopes."}, "notes": ["The remaining notes are on the crystal's structure and ground state.", "r²SCAN can choose the wrong magnetic order, or give one to a crystal that really has none."], "caution": "The crystal's structure or ground state is in some doubt; see the notes after the results.", "values": {"gap_slope_with_pressure_meV_per_GPa": -16.4, "gap_slope_with_log_volume_eV": 1.46, "least_direct_gap_slope_with_log_volume_eV": 1.15, "log_moment_slope_with_log_volume": 0.17, "hydrostatic_bulk_modulus_GPa": 89.1}, "structure": {"cell": {"a": 3.877, "c": 16.111}, "sites": [["Sr", "2g", 0, 0.5, 0.192], ["Sr", "2g", 0, 0.5, 0.4141], ["Mg", "1a", 0, 0, 0], ["Fe", "2g", 0, 0.5, 0.6849], ["O", "2e", 0, 0, 0.2932], ["O", "2f", 0.5, 0.5, 0.2942], ["O", "2g", 0, 0.5, 0.567], ["S", "2g", 0, 0.5, 0.9037]], "relaxed_in": "r²SCAN", "starting_structure": "a calculated one from the Materials Project"}, "ground_state": {"method": "r²SCAN", "program": "dft", "energy_above_hull_meV_per_atom": 84, "band_gap_eV": 1.97, "magnetic_order": "antiferromagnetic"}, "notes_on_the_results": {"notes": ["With 2% less and more volume (steps of 0.02 in ln V), and the shape and atoms relaxed, in the same magnetic order, the pressure changes by +1.85 and −1.71 GPa, which is a bulk modulus of 89.1 GPa. Each 1% of volume changes a by 0.27% and c by 0.45%.", "The r²SCAN gap changes by −30 meV when squeezed and by +28 meV when stretched, so dE/d ln V is 1.46 eV and dE/dP is −16.4 meV per GPa.", "The least direct gap changes by −24 meV when squeezed and by +22 meV when stretched, so its dE/d ln V is 1.15 eV and its dE/dP is −12.9 meV per GPa.", "The integral of the spin density's size, which is 0.59 μB per atom, changes by −0.34% when squeezed and by +0.32% when stretched, so d ln m/d ln V is 0.17.", "The remaining notes are on the crystal's structure and ground state.", "Learned potentials relaxed some other structures of this formula and put them higher, and DFT didn't calculate them, so one may still be lower.", "Without a U, the gap in r²SCAN of a compound with moments on an open d shell can be several times too narrow."]}, "run_times": {"this_property": ["r²SCAN relaxation in a fixed cell, 6 runs (30 atoms, 100 k-points, spin-polarised): from 48 s (2 steps) to 4.1 min (5 steps) on 16 vCPUs, summing to 11 min.", "r²SCAN single point with band energies, 3 runs (30 atoms, 100 k-points, bands at 33 k-points, spin-polarised): 44 to 60 s each on 16 vCPUs (AMD EPYC), summing to 2.7 min.", "Together these used 3.7 vCPU-hours."]}}